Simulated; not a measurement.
{"formula": "K2La4Cu4S9", "space_group": "C2/m", "property": "spin–orbit splittings at the band edges", "method": {"name": "r²SCAN with spin–orbit coupling", "program": "dft", "known_error": "In our tests on 11 semiconductors with no atom heavier than tellurium, r²SCAN's split-off energies were typically 5% under the measured ones (in Carrier and Wei, arXiv:cond-mat/0403409), while its gaps are usually too narrow, and its spin splittings have had only one test against measurement (Sakano et al., arXiv:1205.3005)."}, "notes": ["The bands, and so the gap, were made self-consistent with spin–orbit coupling, with no atom moved.", "The crystal has an inversion, which with time reversal keeps every level twofold, so no band's spins are split.", "Coordinates of k are in the reciprocal axes of the conventional cell.", "The remaining notes are on the crystal's structure and ground state.", "r²SCAN puts Cu's and Ag's filled d levels too high, so such a compound's gap is typically 0.6 to 1.1 eV too narrow, and can close."], "caution": "Some of these results are doubtful; see the notes after them.", "structure": {"cell": {"a": 13.988, "b": 4.087, "c": 16.809, "beta": 108.37}, "sites": [["K", "4i", 0.0219, 0, 0.7796], ["La", "4i", 0.2172, 0, 0.607], ["La", "4i", 0.3435, 0, 0.9432], ["Cu", "4i", 0.2525, 0, 0.2231], ["Cu", "4i", 0.438, 0, 0.5917], ["S", "2a", 0, 0, 0], ["S", "4i", 0.1385, 0, 0.4227], ["S", "4i", 0.3056, 0, 0.1047], ["S", "4i", 0.3394, 0, 0.7758], ["S", "4i", 0.3933, 0, 0.3472]], "relaxed_in": "r²SCAN", "starting_structure": "a guess, made by putting other elements into another crystal's structure, and relaxing or resizing it with learned potentials"}, "values": {"r²SCAN_gap_without_the_coupling_eV": 1.09, "r²SCAN_gap_with_the_coupling_eV": 1.09, "valence_top_at": "Γ", "conduction_bottom_at": "zone-boundary point k = (1, 0, 0)", "valence_spin_splitting_meV": 0, "valence_spin_splitting_coefficient_α_eV_Å": 0, "conduction_spin_splitting_meV": 0, "conduction_spin_splitting_coefficient_α_eV_Å": 0}, "ground_state": {"method": "r²SCAN", "program": "dft", "energy_above_hull_meV_per_atom": 26, "magnetic_order": "none"}, "notes_on_the_results": {"notes": ["Without the coupling, the valence edge at Γ has three levels within 88 meV. With it, the second pair of levels there lies 39 meV lower than the first, and the third 121 meV lower. The closest fit to one threefold level has a split-off energy of 83 meV. That doesn't count as a value, since without the coupling another level lies only 62 meV beyond them, and may be among those pairs.", "Without the coupling, the conduction edge isn't a threefold level that lies clear of the other bands, so it gets no split-off energy."]}, "run_times": {"this_property": ["r²SCAN+SOC single point with band energies (19 atoms, 36 k-points, with a search for the band edges over many further k-points): 66 s on 16 vCPUs (Intel Xeon)."]}}